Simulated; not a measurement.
{"formula": "V3CrRu4", "space_group": "Pmmm", "property": "Mössbauer parameters", "of": {"nucleus": "99Ru"}, "method": {"name": "r²SCAN", "program": "dft", "known_error": "In our tests its isomer shifts missed 11 measured ones by 0.06 mm/s on average, of a range of 1.9."}, "notes": ["The parameters are for atoms at rest. Velocities are for the γ ray of 89.4 keV. The coupling is eQVzz, for the excited level's tabulated quadrupole moment Q of +231 mb (Stone, IAEA, INDC(NDS)-0833, 2021). A site's number counts its element's sites in the structure's order.", "The hyperfine field rests on the calculated magnetic order, leaves out its orbital and dipolar parts, which can be as large, and isn't given as a value. In our tests on two oxides, with parallel spins, it was 0.9 and 2.9 times the measured one.", "The isomer shift is against Ru metal, from the density at the nucleus by a straight line that is fitted to the measured shifts of 11 sites. Four of those are complex ions, which we calculated in salts of our own choice. We haven't compared this nucleus's calculated couplings with measured ones.", "The gradients are those of the magnetic state, whose order, uneven filling of the orbitals or slight distortion can give a site a gradient or an asymmetry that the structure's symmetry forbids.", "Where the asymmetry is near 1, the signs and Vzz's axis say little.", "The remaining notes are on the crystal's structure and ground state.", "r²SCAN puts the magnetic metals Cr, Fe and Co too low in energy beside many of their compounds, so one that has been made can seem unstable, most of all where that element is among its competing phases.", "r²SCAN can give a metal moments that are too large, or that the real one lacks, and can choose the wrong order."], "structure": {"cell": {"a": 3.01, "b": 4.243, "c": 8.417}, "sites": [["V", "1a", 0, 0, 0], ["V", "2r", 0, 0.5, 0.2573], ["Cr", "1c", 0, 0, 0.5], ["Ru", "1f", 0.5, 0.5, 0], ["Ru", "1h", 0.5, 0.5, 0.5], ["Ru", "2s", 0.5, 0, 0.2421]], "relaxed_in": "r²SCAN", "starting_structure": "a calculated one from the Alexandria database"}, "values": {"sites": {"Ru1": {"isomer_shift_mm_per_s": 0.05, "quadrupole_coupling_mm_per_s": 0.17, "Vzz_1e21_V_per_m2": 2.19, "asymmetry": 0.49, "Vzz_axis": "along a", "contact_hyperfine_field_T": null}, "Ru2": {"isomer_shift_mm_per_s": 0.05, "quadrupole_coupling_mm_per_s": -0.18, "Vzz_1e21_V_per_m2": -2.36, "asymmetry": 0.88, "Vzz_axis": "along b", "contact_hyperfine_field_T": null}, "Ru3": {"isomer_shift_mm_per_s": 0.05, "quadrupole_coupling_mm_per_s": 0.07, "Vzz_1e21_V_per_m2": 0.92, "asymmetry": 0.36, "Vzz_axis": "along a", "contact_hyperfine_field_T": null}}, "mean_isomer_shift_mm_per_s": 0.05}, "ground_state": {"method": "r²SCAN", "program": "dft", "energy_above_hull_meV_per_atom": 43, "magnetic_order": "ferromagnetic"}, "notes_on_the_results": {"notes": ["At Ru1 the calculation gives a contact hyperfine field of −6.9 T, counted as positive along the crystal's net spin moment.", "At Ru2 the calculation gives a contact hyperfine field of −12.6 T, counted as positive along the crystal's net spin moment.", "At Ru3 the calculation gives a contact hyperfine field of −9.7 T, counted as positive along the crystal's net spin moment.", "By Löwdin's projections, Ru1's d orbitals hold 7.34 electrons, and dxy + dx²−y² − (dxz + dyz)/2 − dz² is +0.01, with z along the axis of Vzz; Ru2's d orbitals hold 7.39 electrons, and dxy + dx²−y² − (dxz + dyz)/2 − dz² is −0.08, with z along the axis of Vzz; Ru3's d orbitals hold 7.35 electrons, and dxy + dx²−y² − (dxz + dyz)/2 − dz² is +0.01, with z along the axis of Vzz. These counts move charge from anions to cations, so they compare only between sites with like neighbours, and to about 0.03 electron. A positive imbalance makes Vzz more positive, but uneven p orbitals, which aren't counted, often outweigh it."]}, "run_times": {"this_property": ["r²SCAN single point with electric field gradients, 2 runs (8 atoms, spin-polarised): 55 s (1,728 k-points) and 67 s (3,528 k-points) on 16 vCPUs (AMD EPYC).", "r²SCAN single point (8 atoms, 768 k-points, spin-polarised): 58 s on 16 vCPUs (AMD EPYC).", "Together these used 48 vCPU-minutes."]}}